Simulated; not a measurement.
{"material": "Pm-3m ThRh₃(111) on Pm-3m LaB₆(111)", "family": "joints between two conductors", "design": {"substrate": "LaB6", "film": "ThRh3", "fit": 1}, "method": "One abrupt interface between two stoichiometric slabs in vacuum, at 0 K, with the film strained to the substrate. Indices are on the axes of each space group's standard setting. Each crystal was relaxed beforehand in r²SCAN+rVV10 in VASP. The learned potential PET-MAD ranked its faces and endings, and with D3 chose the arrangement, and but for magnetic metals and some other magnets set the film's thinning and inner displacements and each slab's far face, which DFT holds as they are. r²SCAN+rVV10 in our DFT code (PAW, 480 eV, dipole correction) relaxed up to 6 Å on each side of the interface, and the same atoms of each slab alone, for up to three pairs of endings. The values are those of the pair with the highest work of separation less the cost of its two cuts, which is the potential's less what the bare slabs gain in DFT.", "check_against_measurements": {"summary": "The works were compared with published values for 30 pairs. The 6 pairs of solid elements, whose values rest on estimated surface energies, were 0.27 J/m² off (root mean square), but the 24 of a metal on a carbide, nitride or boride, mostly measured as liquid drops and then raised by 28% (the median by which the solid metals' calculated surface energies exceed their liquids' measured surface tensions), were 1.3 J/m² too high on average, and their differences hardly beat predicting none (1.15 against 1.26 J/m²). The work functions of 41 faces, nearly all of elements, were 0.31 eV off, and 0.11 eV too low on average. Works between other compounds, and the distance, are unchecked. About a fifth of the library was added after this comparison: most of its magnets, ordered alloys and semimetals, every crystal of over 24 atoms, and those with Pr, Nd or a noble gas.", "properties": {"work of separation": {"bar": "missed, with an error in a change of 1.18 J/m², against a bar of 0.45 and 1.44 for predicting no change", "least_change_taken_as_resolved": "1.45 J/m²"}, "contact potential": {"bar": "missed, with an error in a change of 0.41 eV, against a bar of 0.30 and 0.82 for predicting no change", "least_change_taken_as_resolved": "0.45 eV"}}}, "warnings": ["Nothing tests how far the two crystals would react in time, or whether this interface could be grown. Other faces, endings or oxygen contents can give very different values."], "substrate": {"formula": "LaB6", "space_group": "Pm-3m", "lattice_lengths_A": [4.148, 4.148, 4.148], "face": "(111)", "cells_in_the_ending": 1, "outer_planes_before_relaxing": "B₃, La at 0.5 Å, B₃ at 1.0 Å, B₃ at 2.4 Å", "on_the_relaxed_bare_face": "each element's outermost atom lies at a depth of 0.0 Å for B and 0.4 Å for La", "bare_work_function_eV": 3.88}, "film": {"formula": "ThRh3", "space_group": "Pm-3m", "lattice_lengths_A": [4.095, 4.095, 4.095], "face": "(111)", "cells_in_the_ending": 1, "outer_planes_before_relaxing": "ThRh₃, ThRh₃ at 2.4 Å", "on_the_relaxed_bare_face": "each element's outermost atom lies at a depth of 0.0 Å for Th and 0.1 Å for Rh", "note": "The lattice lengths are the unstrained crystal's, and the bare levels the strained film's.", "bare_work_function_eV": 3.94}, "fit": "1 cell of ThRh₃(111) on 1 of LaB₆(111), with [01-1] along [10-1], in 29.8 Å² and 55 atoms; the film is strained by +1.3% and +1.3% in the plane and −1.0% along its normal", "values": {"work_of_separation_J_per_m2": 4.27, "shortest_distance_across_A": 2.25, "contact_potential_eV": 0.05}, "standard_errors": {}, "definitions": {"work_of_separation_J_per_m2": "The energy to part the interface into two relaxed slabs, with the film still strained.", "shortest_distance_across_A": "The shortest distance between an atom of the substrate and one of the film.", "contact_potential_eV": "The film's work function less the substrate's, on the bare faces that join."}, "search": ["the learned potential PET-MAD, with D3's dispersion, relaxed 32 placings, and has a work of separation of 4.28 J/m² for this one", "LaB₆ ends, before relaxing and in one cell of its face, in B₃, La at 0.5 Å, B₃ at 1.0 Å, B₃ at 2.4 Å", "ThRh₃ ends, before relaxing and in one cell of its face, in ThRh₃, ThRh₃ at 2.4 Å"], "other_endings": [], "bonding": "shortest distance across 2.25 Å (Rh–B, the film's atom first); contacts within 1.17 times their covalent radii and 0.7 Å of both atoms' shortest: Rh–B 20.1 per nm² at 2.25 Å, Th–B 20.1 per nm² at 2.90–2.97 Å", "structure": {"cell_A": [[5.866, 0.0, 0.0], [-2.933, 5.08, 0.0], [0.0, 0.0, 35.84]], "symbols": "B B B La B B B B B B La B B B B B B La B B B B B B La B B B B B B La B B B Th Rh Rh Rh Th Rh Rh Rh Th Rh Rh Rh Th Rh Rh Rh Th Rh Rh Rh", "substrate_atoms": 35, "positions_from_the_learned_potential_A": [[5.06, 0.46, 7.13], [2.94, 4.15, 7.13], [0.81, 0.46, 7.12], [-0.01, 3.38, 7.53], [3.8, 1.2, 7.86], [2.93, 2.69, 7.85], [2.07, 1.2, 7.86], [2.06, 2.2, 9.33], [2.93, 0.69, 9.34], [3.8, 2.2, 9.34], [2.94, 5.07, 9.89], [0.88, 2.88, 10.31], [-0.0, 4.4, 10.31], [-0.88, 2.88, 10.31], [-0.88, 3.9, 11.76], [-0.0, 2.37, 11.76], [0.88, 3.9, 11.76], [2.93, 1.69, 12.24], [-2.06, 4.57, 12.73], [-0.0, 1.01, 12.73], [2.05, 4.58, 12.73], [4.99, 0.51, 14.16], [2.93, 4.07, 14.16], [0.88, 0.51, 14.16], [0.01, 3.38, 14.8], [3.81, 1.19, 15.14], [2.93, 2.71, 15.14], [2.06, 1.19, 15.14], [2.04, 2.21, 16.59], [2.93, 0.66, 16.59], [3.82, 2.21, 16.59], [2.93, 5.07, 16.94], [0.88, 2.87, 17.67], [-0.0, 4.41, 17.67], [-0.89, 2.88, 17.67], [-0.0, 3.39, 28.72], [2.93, 3.45, 28.58], [1.42, 0.83, 28.58], [4.44, 0.82, 28.57], [2.93, 1.7, 26.36], [-0.01, 1.73, 26.34], [1.44, 4.22, 26.34], [-1.45, 4.22, 26.34], [5.86, 0.0, 24.03], [2.93, 0.0, 24.03], [4.39, 2.55, 24.03], [1.47, 2.54, 24.02], [-0.0, 3.39, 21.74], [2.93, 3.38, 21.67], [1.46, 0.85, 21.66], [4.39, 0.85, 21.67], [2.94, 1.69, 19.39], [0.0, 1.68, 19.32], [1.47, 4.24, 19.33], [-1.48, 4.24, 19.33]], "relaxed_positions_A": [[5.06, 0.46, 7.13], [2.94, 4.15, 7.13], [0.81, 0.46, 7.12], [-0.01, 3.38, 7.53], [3.8, 1.2, 7.86], [2.93, 2.69, 7.85], [2.07, 1.2, 7.86], [2.06, 2.2, 9.33], [2.93, 0.69, 9.34], [3.8, 2.2, 9.34], [2.94, 5.07, 9.89], [0.88, 2.88, 10.31], [-0.0, 4.4, 10.31], [-0.88, 2.88, 10.31], [-0.88, 3.9, 11.76], [0.0, 2.37, 11.76], [0.88, 3.9, 11.76], [2.93, 1.69, 12.24], [-2.05, 4.57, 12.72], [0.0, 1.02, 12.72], [2.05, 4.57, 12.72], [4.99, 0.51, 14.15], [2.94, 4.06, 14.16], [0.89, 0.51, 14.16], [0.0, 3.39, 14.69], [3.82, 1.18, 15.14], [2.94, 2.71, 15.14], [2.05, 1.18, 15.14], [2.04, 2.21, 16.58], [2.94, 0.65, 16.58], [3.83, 2.21, 16.58], [2.94, 5.08, 16.92], [0.89, 2.88, 17.68], [0.0, 4.4, 17.68], [-0.88, 2.88, 17.68], [0.01, 3.38, 28.76], [2.94, 3.44, 28.62], [1.43, 0.82, 28.62], [4.46, 0.81, 28.62], [2.94, 1.69, 26.4], [0.01, 1.72, 26.39], [1.45, 4.21, 26.38], [-1.43, 4.21, 26.38], [5.87, -0.0, 24.07], [2.94, -0.0, 24.07], [4.4, 2.54, 24.07], [1.48, 2.53, 24.07], [0.01, 3.38, 21.76], [2.94, 3.39, 21.71], [1.47, 0.84, 21.71], [4.4, 0.84, 21.71], [2.94, 1.69, 19.36], [0.01, 1.68, 19.36], [1.48, 4.23, 19.36], [-1.47, 4.24, 19.37]], "largest_force_eV_per_A": 0.016}, "run_times": ["structure search with the learned potential PET-MAD and D3 (55 atoms): 182 s on 16 vCPUs (AMD EPYC).", "r²SCAN+rVV10 relaxation of a slab in our DFT code, 3 runs (20 to 55 atoms): 35 to 211 s each on 16 vCPUs (AMD EPYC, Intel Xeon).", "r²SCAN+rVV10 single point of a slab in our DFT code, 3 runs (20 to 55 atoms): 13 to 71 s each on 16 vCPUs (AMD EPYC)."]}